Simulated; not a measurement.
{"formula": "CsTiS2", "space_group": "Ama2", "property": "refractive index and optical absorption", "method": {"name": "r²SCAN+rVV10 by independent particles, moved to HSE06's gap, without excitons, local fields, phonons or spin–orbit coupling", "program": "dft", "known_error": "We have no test on magnets, and in our tests on 54 other crystals with direct gaps over 1.2 eV, it missed the refractive index measured below the gap by 3% on average."}, "notes": ["HSE06 can hold up moments and open a false gap in a compound that is really a metal, as many with one d electron or a mixed valence are.", "The onsets share the error of HSE06's gap. In our tests on 44 magnetic insulators of 3d metals, HSE06 missed the measured gap, mostly an edge of absorption, by 0.7 eV on average, and was usually too wide.", "The remaining notes are on the crystal's structure and ground state.", "Without a U, the gap in r²SCAN+rVV10 of a compound with moments on an open d shell can be several times too narrow.", "r²SCAN+rVV10 can choose the wrong magnetic order, or give one to a crystal that really has none."], "caution": "Some of these results are doubtful; see the notes after them.", "structure": {"cell": {"a": 5.964, "b": 12.898, "c": 7.219}, "sites": [["Cs", "4b", 0.25, 0.1942, 0], ["Ti", "4a", 0, 0, 0.3813], ["S", "4b", 0.25, 0.1086, 0.538], ["S", "4b", 0.25, 0.4094, 0.694]], "relaxed_in": "r²SCAN+rVV10", "starting_structure": "a calculated one from the Alexandria database"}, "values": {"refractive_index_at_long_wavelengths": 2.03, "electronic_permittivity": 4.13, "refractive_index_at_589_nm": 2.18, "refractive_index_at_589_nm_by_polarisation": {"along a": 2.51, "along b": 2.03, "along c": 1.96}, "birefringence_at_long_wavelengths": 0.407, "birefringence_at_589_nm": 0.545, "abbe_number": null, "onset_of_direct_absorption_at_1_per_μm_eV": 2.41, "onset_above_band_gap_eV": 0.51, "onset_of_direct_absorption_at_10_per_μm_eV": 3.16, "direct_absorption_at_589_nm_per_μm": 0.23, "efficiency_of_an_ideal_solar_cell_0.5_μm_thick_by_direct_absorption_percent": 11.9}, "ground_state": {"method": "r²SCAN+rVV10", "program": "dft", "energy_above_hull_meV_per_atom": 87, "magnetic_order": "antiferromagnetic", "kind_of_order_is_decided_in_this_method": false}, "notes_on_the_results": {"notes": ["Every transition is moved up by 1.01 eV, which makes the least direct gap 2.02 eV, as in HSE06. The band gap in HSE06 is 1.89 eV, and without phonons nothing is absorbed between the two.", "The transition across r²SCAN+rVV10's least direct gap is forbidden or nearly so: its Kane energy 2|p|²/m is under 0.01 eV. The first transition at that point whose mean Kane energy is 1 eV or more lies 1.64 eV higher.", "Direct absorption that is under 1 per μm, but can still matter in a thick piece, begins at the least direct gap of 2.02 eV.", "Some polarisation reaches 1 per μm at 2.02 eV, but from 2.09 to 2.39 eV none does, and only at 2.45 eV do they all. By axis, it is first reached at 2.02 eV along a, 2.39 eV along b and 2.41 eV along c. In between, the strongest absorption falls back to 0.14 per μm, at 2.15 eV.", "Up to 9 eV, the mean ε₂, smoothed by 0.1 eV, has peaks of 4.9 at 3.3 eV, 2.9 at 3.8 eV, 4.8 at 6.4 eV and 4.0 at 8.1 eV.", "Light of 589 nm lies above the direct gap, so the index there is the real part of a complex one, which we haven't tested and which can change fast with the wavelength. The mean index rises by 0.0949 from 656 to 486 nm, for an Abbe number of 12.4, which doesn't count, since the crystal absorbs at or near those wavelengths.", "Sunlight (AM1.5G) offers 17.1 mA/cm² above the band gap of 1.89 eV, of which a film 500 nm thick on a mirror, with no reflection at its front, absorbs 8.2 by direct transitions. With only the radiative loss of a perfect absorber with that gap, a film's efficiency would be 11.9%. That is as uncertain as the absorption near the edge.", "The shift exceeds the gap that it corrects, so the strength of the absorption near the edge is uncertain. Where that absorption is strong, the index is uncertain too, even at long wavelengths. In a magnet one shift for all transitions is crude, and those within an ion's own shell, which colour many such crystals, are missing.", "A weaker band lies below the main absorption, and the onset at 1 per μm may be either's.", "The remaining notes are on the crystal's structure and ground state.", "The magnetic order is undecided, since the lowest states are too close to rank with confidence."]}, "run_times": {"this_property": ["HSE06 single point with band energies (16 atoms, 18 k-points, bands at 7 k-points, spin-polarised): 44 s on 16 vCPUs (AMD EPYC).", "r²SCAN+rVV10 single point with independent-particle optics (16 atoms, 80 k-points, 40-point k-mesh for the optics, 181 bands, k·p interpolation between the k-points, spin-polarised): 2.3 min on 16 vCPUs (Intel Xeon).", "r²SCAN+rVV10 single point with independent-particle optics (16 atoms, 80 k-points, 1 k-point for the optics, 47 empty bands, spin-polarised): 65 s on 16 vCPUs (Intel Xeon).", "Together these used 66 vCPU-minutes."]}}